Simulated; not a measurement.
{"formula": "WO3", "space_group": "P2_1/c", "property": "band gap", "method": {"name": "HSE06, without phonons or spin–orbit coupling, but for the values that name the coupling", "program": "dft", "known_error": "In our tests on 25 oxides of early transition metals to which it gave 2 to 4 eV, HSE06 missed the measured gap, mostly an edge of absorption, by 0.4 eV on average, and was usually too wide."}, "notes": ["The change that spin–orbit coupling makes to the gap is from HSE06 made self-consistent with it."], "values": {"band_gap_eV": 2.93, "gap_type": "direct", "valence_top_at": "Γ", "conduction_bottom_at": "Γ", "least_direct_gap_eV": 2.93, "band_gap_with_spin_orbit_eV": 2.85, "least_direct_gap_with_spin_orbit_eV": 2.85}, "measured": ["The measured optical gap is 2.75 eV, taking the transition as indirect, at an unstated temperature, from a Tauc plot of photocurrent, on a nanoporous film, taken here to be of the form with space group P2_1/c (Syrek et al., ACS Applied Materials & Interfaces, 2024).", "A measured optical gap includes the effect of vibrations, which usually narrow it, by as much as 1 eV in the widest gaps. The exciton's binding lowers it too, and only some calculations include that. It can lie above a calculated one where the gap is indirect or forbidden, or where it is read from a Tauc plot, which depends on the kind of transition that is assumed.", "Measured: band gap 2.7 eV (n-type).", "Measured: band gap 2.7 eV (indirect).", "Measured: smallest direct gap 3.5 eV (direct optical gap, photoelectrochemical)."], "structure": {"cell": {"a": 7.341, "b": 7.554, "c": 10.603, "beta": 133.12}, "sites": [["W", "4e", 0.0331, 0.0301, 0.2807], ["W", "4e", 0.4688, 0.5255, 0.7168], ["O", "4e", 0.0229, 0.2406, 0.7353], ["O", "4e", 0.2134, 0.0106, 0.9951], ["O", "4e", 0.2238, 0.0355, 0.5055], ["O", "4e", 0.2787, 0.5339, 0.2787], ["O", "4e", 0.2801, 0.5336, 0.7807], ["O", "4e", 0.5026, 0.7405, 0.2206]], "relaxed_in": "r²SCAN", "starting_structure": "a measured one from the Crystallography Open Database"}, "ground_state": {"method": "r²SCAN", "program": "dft", "energy_above_hull_meV_per_atom": 0, "band_gap_eV": 2.04, "band_gap_with_spin_orbit_eV": 1.96, "magnetic_order": "none"}, "run_times": {"this_property": ["HSE06 single point with band energies (32 atoms, 3×3×3 k-mesh, bands at 6 k-points): 34 s on 16 vCPUs (AMD EPYC).", "HSE06 single point (32 atoms, 12 k-points): 14 s on 16 vCPUs (AMD EPYC).", "HSE06+SOC single point (32 atoms, 12 k-points): 60 s on 32 vCPUs (AMD EPYC).", "Together these used 45 vCPU-minutes."]}}